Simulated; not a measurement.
{"material": "amorphous SiO₂/largely crystalline HfO₂ with an oxide layer of 50% Lu and 50% Mg", "family": "dipole layers between amorphous silica and largely crystalline hafnia", "design": {"dopant": "Mg", "codopant": "Lu", "share": 50}, "added_cations_1e14_per_cm2": {"Lu": 3.63, "Mg": 3.63}, "method": "Learned potentials made this structure. NEP89 quenched the two films, and PET-MAD relaxed them, and then, with every mass set to 25 u, melted the middle of the stack at 5000 K, held it at 3200 K for 4.5 ps, cooled it to 1400 K in 9 ps and then to 100 K, and relaxed it. r²SCAN at 500 eV (PAW, Γ point, dipole correction) then relaxed it for up to 12 steps, towards 0.12 eV/Å. Atoms tagged 0 stayed where the potentials put them, and those tagged 2 moved as one body. The undoped stacks' and crystalline oxides' values were calculated beforehand in the DFT code, with the same PAW files. A threshold shift is the vacuum step of a blank, which is the same stack with a layer of HfO₂, less this stack's.", "check_against_measurements": "This method missed its check: for six elements, differences between mean shifts were 0.32 V off, where 0.25 was allowed and predicting no change gives 0.44. That supports a large change's direction, and not its size. The other quantities are unchecked. No measured shift was compared for Lu.", "limits": "There is no silicon channel, gate metal or fixed charge, and the layer was put at the interface by hand. The potentials have no explicit long-range electrostatics. PET-MAD's energies favour large dipoles more than r²SCAN's do, so it probably exaggerates differences between layers. The slab's free faces can set its gap. The melt's height is fixed by an assumed volume for each oxide, which the added thickness mostly repeats.", "note": "This is one small glass. Its step scatters from glass to glass by 0.6 to 1.2 V, depending on the layer, so only the mean of many is a prediction. A state's shares are as the DFT code divides it among the atoms, and another division would give other shares.", "zero_of_the_shifts": "The blank only adds HfO₂ to HfO₂, which should shift nothing, yet its vacuum step lies 0.26 ± 0.05 V from that of the stack with no layer, for an unknown cause. So the zero of these shifts is unsure by about that much, and those from the blank were mostly more negative than the measured ones.", "threshold_shift_of_all_cells_V": {"mean": -0.289, "standard_error": 0.077, "cells": 128, "mean_from_the_stack_with_no_layer": -0.025}, "r2SCAN": {"vacuum_step_hafnia_less_silica_eV": -1.248, "slab_gap_eV": 4.037, "highest_filled_state_shares": {"Si": 0.03, "O": 0.94, "Hf": 0.01, "Mg": 0.01, "Lu": 0.01}, "lowest_empty_state_shares": {"Si": 0.02, "O": 0.49, "Hf": 0.47, "Mg": 0.02, "Lu": 0.02}, "threshold_shift_V": -0.225, "largest_force_left_eV_per_angstrom": 0.108, "dopants": {"Lu": {"effective_coordination_number": 4.76, "oxygen_bond_angstrom": 2.177, "share_of_its_oxygens_on_Si": 0.47, "share_of_its_oxygens_on_Hf": 0.74}, "Mg": {"effective_coordination_number": 4.51, "oxygen_bond_angstrom": 2.082, "share_of_its_oxygens_on_Si": 0.53, "share_of_its_oxygens_on_Hf": 0.79}}, "Si_O_Si_bridges": 38, "oxygens_on_one_Si": 20, "O_O_bonds": 0}, "structure_from_the_learned_potentials": {"cell_angstrom": [10.5, 10.5, 29.0], "elements": "Si Si O O O O O Si O O Si O O O Si O O O Si O O Si Si O O O O Si O O O O Si O Si O Si O Si O O O O O Si O Si Si Si O O Si Si O O O O O O Si O O O O O Si O Si Si O Si O O O O Hf O Hf Hf Hf O O O O O O Hf Hf Hf O O O Hf Hf Hf O O O O O Hf O O O O Hf Hf O O Hf O Hf O O O Hf Hf O O O Hf Hf O O Hf O Hf Hf O Hf O Hf O O O O O O O O O O O O Mg Mg Lu Mg O O O O O O Lu Lu O Lu Mg O O O", "tags": "000111010100000011001001000110110001111011011111100000000101101100010110222122122112112112122112112122221111222212121212121111222122111111112222111111111111111111", "positions_angstrom": [[7.484, 8.54, 6.397], [7.099, 0.85, 6.386], [1.597, 6.34, 6.055], [5.645, 0.453, 12.357], [6.114, 2.6, 11.202], [7.768, 8.58, 11.159], [4.735, 9.194, 9.064], [1.368, 8.041, 11.236], [6.748, 2.186, 5.519], [8.95, 0.061, 12.197], [2.865, 2.581, 6.522], [6.34, 3.605, 7.63], [8.898, 7.745, 6.444], [1.711, 3.65, 6.085], [1.023, 4.974, 6.696], [5.766, 0.5, 7.285], [0.482, 3.022, 14.473], [4.903, 5.99, 15.849], [5.43, 6.338, 6.161], [4.28, 2.982, 5.882], [10.09, 4.547, 18.576], [6.027, 9.98, 8.536], [9.657, 0.68, 8.216], [10.022, 2.516, 11.652], [5.428, 6.012, 7.776], [2.886, 7.628, 8.012], [1.308, 4.886, 8.298], [4.663, 2.072, 15.701], [1.336, 6.527, 10.615], [9.919, 5.189, 6.505], [6.474, 0.368, 9.815], [2.164, 5.289, 14.538], [6.574, 5.019, 8.413], [10.076, 2.051, 9.01], [5.82, 3.424, 6.089], [1.713, 2.778, 10.351], [5.507, 1.097, 10.886], [8.633, 3.217, 16.92], [1.47, 9.206, 14.122], [6.456, 7.503, 5.731], [3.999, 1.341, 10.311], [10.155, 4.564, 10.062], [7.07, 8.876, 7.945], [5.381, 4.663, 12.428], [5.469, 4.109, 10.958], [6.481, 4.905, 9.996], [0.584, 4.693, 14.486], [9.882, 3.065, 17.952], [9.053, 9.517, 10.91], [3.097, 2.569, 8.121], [2.08, 8.963, 5.926], [1.762, 10.338, 6.756], [2.645, 7.499, 6.407], [8.332, 1.097, 7.406], [2.472, 10.2, 8.2], [7.482, 9.965, 5.585], [10.321, 6.966, 8.455], [2.526, 8.802, 10.403], [4.007, 6.961, 5.718], [0.527, 5.784, 9.419], [0.988, 0.253, 13.961], [2.395, 1.121, 6.001], [9.292, 10.139, 9.411], [4.053, 3.932, 10.187], [0.201, 0.15, 7.085], [9.241, 6.435, 7.334], [7.943, 5.784, 8.025], [0.094, 2.988, 10.239], [3.154, 8.936, 8.934], [10.396, 8.631, 11.126], [3.176, 2.643, 9.719], [5.884, 4.93, 5.433], [5.514, 4.125, 21.55], [5.516, 7.626, 21.544], [8.041, 0.632, 21.745], [6.656, 7.69, 18.618], [8.039, 7.63, 21.742], [4.257, 0.625, 23.128], [4.813, 2.029, 19.009], [9.507, 4.128, 23.14], [2.787, 7.622, 21.735], [5.852, 1.037, 15.199], [2.654, 5.541, 17.674], [0.267, 0.638, 21.546], [9.599, 9.706, 19.426], [6.877, 5.885, 17.556], [4.259, 4.123, 23.133], [9.747, 1.575, 13.318], [9.394, 9.411, 16.244], [5.547, 2.377, 23.508], [8.143, 8.037, 17.086], [0.263, 4.125, 21.557], [9.507, 7.628, 23.129], [6.537, 7.225, 15.56], [7.681, 1.759, 15.874], [3.108, 2.371, 23.562], [6.898, 9.376, 19.814], [1.735, 2.237, 19.85], [0.299, 9.38, 23.491], [8.156, 6.057, 15.334], [1.676, 9.376, 22.024], [0.265, 7.624, 21.546], [2.791, 0.628, 21.737], [3.108, 9.373, 23.549], [4.663, 3.216, 14.566], [7.965, 0.499, 19.302], [1.827, 4.211, 18.941], [3.3, 1.226, 15.924], [8.358, 5.883, 23.561], [9.511, 0.629, 23.131], [5.518, 0.635, 21.548], [1.672, 2.375, 22.036], [0.071, 7.373, 17.641], [5.547, 9.376, 23.495], [4.032, 0.341, 18.384], [6.923, 5.878, 22.033], [0.804, 0.523, 19.136], [8.039, 4.129, 21.754], [5.603, 8.62, 16.917], [3.109, 5.878, 23.559], [10.191, 7.792, 19.557], [6.926, 9.38, 22.032], [3.837, 3.727, 18.974], [4.964, 6.768, 19.038], [3.893, 9.682, 16.704], [6.709, 2.043, 19.703], [4.256, 7.623, 23.123], [1.671, 5.873, 22.036], [8.36, 9.379, 23.56], [8.936, 5.921, 17.22], [0.298, 5.88, 23.507], [6.923, 2.379, 22.038], [0.537, 10.498, 17.189], [9.244, 0.684, 15.256], [1.59, 9.228, 19.868], [8.104, 8.679, 14.588], [8.494, 6.828, 19.32], [1.532, 6.041, 19.936], [7.87, 0.289, 17.334], [9.584, 1.835, 19.022], [8.36, 2.378, 23.567], [5.547, 5.877, 23.5], [0.299, 2.375, 23.51], [2.788, 4.124, 21.751], [9.356, 6.992, 14.085], [1.271, 1.538, 15.766], [6.815, 9.159, 12.898], [4.782, 5.244, 17.698], [2.782, 9.004, 15.062], [1.755, 8.263, 12.805], [0.1, 5.351, 15.965], [0.908, 2.754, 17.427], [5.386, 2.594, 17.114], [10.275, 5.478, 13.365], [3.062, 7.473, 19.402], [1.764, 6.834, 16.249], [2.796, 8.341, 17.539], [4.234, 5.356, 14.037], [6.054, 2.374, 13.265], [7.921, 2.362, 13.94], [0.267, 8.359, 14.976], [5.728, 7.522, 13.772]]}, "structure_after_r2SCAN": {"cell_angstrom": [10.5, 10.5, 29.0], "elements": "Si Si O O O O O Si O O Si O O O Si O O O Si O O Si Si O O O O Si O O O O Si O Si O Si O Si O O O O O Si O Si Si Si O O Si Si O O O O O O Si O O O O O Si O Si Si O Si O O O O Hf O Hf Hf Hf O O O O O O Hf Hf Hf O O O Hf Hf Hf O O O O O Hf O O O O Hf Hf O O Hf O Hf O O O Hf Hf O O O Hf Hf O O Hf O Hf Hf O Hf O Hf O O O O O O O O O O O O Mg Mg Lu Mg O O O O O O Lu Lu O Lu Mg O O O", "tags": "000111010100000011001001000110110001111011011111100000000101101100010110222122122112112112122112112122221111222212121212121111222122111111112222111111111111111111", "positions_angstrom": [[7.484, 8.54, 6.397], [7.099, 0.85, 6.386], [1.597, 6.34, 6.055], [5.61, 0.409, 12.295], [6.128, 2.565, 11.156], [7.753, 8.508, 11.083], [4.735, 9.194, 9.064], [1.37, 7.984, 11.201], [6.748, 2.186, 5.519], [8.912, -0.036, 12.15], [2.865, 2.581, 6.522], [6.34, 3.605, 7.63], [8.898, 7.745, 6.444], [1.711, 3.65, 6.085], [1.023, 4.974, 6.696], [5.766, 0.5, 7.285], [0.461, 2.833, 14.398], [4.818, 5.847, 15.73], [5.43, 6.338, 6.161], [4.28, 2.982, 5.882], [9.987, 4.325, 18.481], [6.027, 9.98, 8.536], [9.657, 0.68, 8.216], [10.007, 2.439, 11.646], [5.428, 6.012, 7.776], [2.886, 7.628, 8.012], [1.308, 4.886, 8.298], [4.624, 1.791, 15.587], [1.359, 6.479, 10.583], [9.919, 5.189, 6.505], [6.498, 0.37, 9.793], [2.082, 5.096, 14.495], [6.574, 5.019, 8.413], [10.076, 2.051, 9.01], [5.82, 3.424, 6.089], [1.714, 2.784, 10.364], [5.496, 1.078, 10.842], [8.53, 3.064, 16.81], [1.406, 9.017, 14.087], [6.456, 7.503, 5.731], [3.992, 1.334, 10.278], [10.144, 4.538, 10.067], [7.07, 8.876, 7.945], [5.436, 4.59, 12.437], [5.495, 4.077, 10.949], [6.489, 4.901, 9.996], [0.516, 4.5, 14.41], [9.776, 2.854, 17.837], [9.044, 9.439, 10.859], [3.097, 2.569, 8.121], [2.08, 8.963, 5.926], [1.762, 10.338, 6.756], [2.645, 7.499, 6.407], [8.332, 1.097, 7.406], [2.472, 10.2, 8.2], [7.482, 9.965, 5.585], [10.321, 6.966, 8.455], [2.518, 8.787, 10.397], [4.007, 6.961, 5.718], [0.505, 5.758, 9.412], [0.964, 0.069, 13.92], [2.395, 1.121, 6.001], [9.308, 10.107, 9.388], [4.063, 3.924, 10.202], [0.201, 0.15, 7.085], [9.241, 6.435, 7.334], [7.943, 5.784, 8.025], [0.088, 2.964, 10.256], [3.154, 8.936, 8.934], [10.392, 8.566, 11.106], [3.171, 2.648, 9.716], [5.884, 4.93, 5.433], [5.173, 3.861, 21.447], [5.175, 7.361, 21.44], [7.701, 0.368, 21.641], [6.603, 7.439, 18.513], [7.698, 7.366, 21.638], [3.916, 0.361, 23.024], [4.68, 1.779, 18.903], [9.166, 3.864, 23.036], [2.446, 7.358, 21.631], [5.84, 0.829, 15.027], [2.582, 5.344, 17.629], [-0.074, 0.374, 21.443], [9.463, 9.446, 19.22], [6.795, 5.639, 17.408], [3.918, 3.859, 23.03], [9.724, 1.442, 13.29], [9.301, 9.184, 16.169], [5.206, 2.113, 23.404], [8.007, 7.821, 16.962], [-0.078, 3.861, 21.453], [9.167, 7.364, 23.025], [6.453, 7.094, 15.444], [7.623, 1.544, 15.816], [2.767, 2.107, 23.459], [6.72, 9.135, 19.71], [1.511, 2.014, 19.759], [-0.042, 9.116, 23.387], [8.079, 5.922, 15.171], [1.335, 9.112, 21.92], [-0.076, 7.36, 21.443], [2.45, 0.364, 21.634], [2.768, 9.109, 23.445], [4.586, 2.996, 14.506], [7.839, 0.239, 19.221], [1.694, 3.974, 18.817], [3.262, 0.952, 15.818], [8.017, 5.619, 23.458], [9.17, 0.365, 23.028], [5.177, 0.371, 21.445], [1.331, 2.111, 21.933], [-0.06, 7.192, 17.429], [5.206, 9.112, 23.392], [3.827, 0.113, 18.344], [6.583, 5.614, 21.93], [0.673, 0.263, 19.02], [7.698, 3.864, 21.65], [5.498, 8.417, 16.861], [2.768, 5.614, 23.456], [10.162, 7.53, 19.386], [6.585, 9.116, 21.928], [3.692, 3.448, 18.829], [4.943, 6.461, 18.976], [3.77, 9.428, 16.695], [6.55, 1.776, 19.641], [3.915, 7.359, 23.02], [1.33, 5.608, 21.932], [8.019, 9.115, 23.456], [8.83, 5.683, 17.061], [-0.043, 5.616, 23.404], [6.582, 2.115, 21.935], [0.544, 10.268, 17.09], [9.242, 0.534, 15.249], [1.393, 8.946, 19.782], [8.083, 8.587, 14.521], [8.43, 6.628, 19.181], [1.323, 5.834, 19.811], [7.736, 0.058, 17.247], [9.451, 1.588, 18.849], [8.019, 2.114, 23.464], [5.206, 5.613, 23.396], [-0.042, 2.111, 23.407], [2.447, 3.86, 21.647], [9.3, 6.816, 13.924], [1.22, 1.305, 15.695], [6.805, 9.128, 12.843], [4.708, 5.046, 17.571], [2.672, 8.738, 15.075], [1.768, 8.123, 12.765], [0.02, 5.114, 15.883], [0.81, 2.571, 17.303], [5.34, 2.267, 17.017], [10.231, 5.282, 13.274], [3.035, 7.161, 19.4], [1.694, 6.649, 16.18], [2.734, 8.068, 17.565], [4.122, 5.087, 13.99], [6.063, 2.276, 13.218], [7.907, 2.2, 13.901], [0.178, 8.164, 14.858], [5.699, 7.52, 13.686]]}, "run_times": ["melt and quench of 2 cells with the learned potential PET-MAD, 64 runs (162 atoms): 2,270 to 4,951 s each on 4 vCPUs (AMD EPYC, Intel Xeon).", "r²SCAN relaxation, 128 runs (162 atoms): 87 to 965 s each on 16 vCPUs (AMD EPYC, Intel Xeon).", "HSE06 single point, 4 runs (162 atoms): 624 to 1,263 s each on 16 vCPUs (AMD EPYC, Intel Xeon)."]}